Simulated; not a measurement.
{"formula": "Sr2Ag3Ga", "space_group": "Fmmm", "property": "Bader charges", "method": {"name": "r²SCAN, with Bader's analysis of the density", "program": "our DFT code", "known_error": "In our tests on over 100 crystals, our DFT code's and VASP's mean charges of an element differed by 0.01 e in the median, and by about 0.3 e at most, in perchlorates, where our DFT code's match a calculation with all the electrons."}, "notes": ["A Bader charge is not an oxidation state: in a salt it's usually smaller, and in an alloy it also counts how the atoms share the space.", "Our own script averages the atoms' charges, and gives any maximum of the density on a bond between two like atoms of a non-metal or metalloid to those atoms.", "Electrons between the atoms, as in an electride, count as an atom's unless the density has a maximum there."], "values": {"mean_charges_e": {"Sr": 1.39, "Ag": -0.77, "Ga": -0.48}, "mean_basin_volumes_Å3": {"Sr": 20.6, "Ag": 30.1, "Ga": 27.4}}, "structure": {"cell": {"a": 8.44, "b": 9.299, "c": 16.215}, "sites": [["Sr", "8f", 0.25, 0.25, 0.25], ["Sr", "8g", 0.2458, 0, 0], ["Ag", "8i", 0, 0, 0.1712], ["Ag", "16m", 0, 0.242, 0.4146], ["Ga", "8i", 0, 0, 0.3329]], "relaxed_in": "r²SCAN", "starting_structure": "a calculated one from the Alexandria database"}, "ground_state": {"method": "r²SCAN", "program": "our DFT code", "energy_above_hull_meV_per_atom": 60, "magnetic_order": "none"}, "notes_on_the_results": {"notes": ["The remaining notes are on the crystal's structure and ground state.", "Another structure of this formula, one from Alexandria in space group Pmm2, lies 10 meV per atom below the crystal."]}, "run_times": {"this_property": ["Our DFT code, r²SCAN single point with Bader charges (12 atoms, 288 k-points): 14 s on 16 vCPUs (Intel Xeon)."]}}